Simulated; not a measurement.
{"material": "amorphous Ge₃₆Se₆₄", "family": "infrared chalcogenide glasses", "design": {"base": "Se", "second": "Ge", "second_percent": 36, "third": null, "third_percent": 0, "fourth": null, "fourth_percent": 0}, "nominal_atomic_percent": {"Ge": 36.0, "Se": 64.0}, "method": "One cell of this glass, which learned potentials quenched from the melt and DFT then relaxed. One cell's values scatter about the glass's. The melts were cooled under a load, which was chosen to bring six trial glasses near their measured densities. So fast a quench leaves more disorder than a real glass has, and the composition may really crystallise or unmix. VASP then calculated the cells in r²SCAN+rVV10 at one k-point, without spin. A cell counts as relaxed if no force is over 0.15 eV/Å. A learned potential proposes how the ions follow a strain or a field, and directions in which it slides are pinned. That can leave one cell's modulus a fifth too high. The moduli are Voigt's averages, an upper bound. Neighbours are counted within 0.4 Å of the sum of their covalent radii but not across four-membered rings, and their means are over the atoms. The mean bond length averages each kind of bond's median. The formation energy is from the elements' crystals and molecules, whose runs had their own cutoff and k-meshes, with no correction. The electrons' responses are plain r²SCAN's. The spectrum is of independent electrons on a finer mesh, with the empty bands raised by HSE06's shift. Tauc's line is fitted where α is 100,000 to 400,000 per cm. The index is at 1550 nm, from that spectrum alone. The index leaves out the defects' absorption, below the Tauc gap or under 0.25 eV in r²SCAN. A nearly gapless cell's index can be a fifth from the others'.", "check_against_measurements": {"summary": "Against measurements on chalcogenide films and glasses, this method's mean error, and its root-mean-square error in a change, were: density 3% low and 4% (32 cases, and 1 with no value); Young's modulus 14% low and 20% (32 cases); index 7% high and 11% (18 cases); dielectric constant κ 4% high and 24% (8 cases, and 2 with no value); Tauc gap 22% low and 29% (27 cases). Over amorphous materials of all sorts, they were 1% high and 2% for 50 bond lengths, and 1% high and 13% for 53 coordination numbers. Between like materials the Tauc gap did no better than predicting no change. There were too few cases to judge dielectric constant κ. No formation energy or thermal conductivity was compared.", "properties": {"density": {"bar": "met", "least_change_taken_as_resolved": "10%"}, "Young's modulus": {"bar": "missed, with an error in a change of 20%, against a bar of 13% and 44% for predicting no change", "least_change_taken_as_resolved": "22%"}, "refractive index": {"bar": "missed, with an error in a change of 11%, against a bar of 3.5% and 22% for predicting no change", "least_change_taken_as_resolved": "13%"}, "mean bond length": {"bar": "missed, with an error in a change of 2.7% among films, against a bar of 2% and 22% for predicting no change", "least_change_taken_as_resolved": "4%"}, "mean coordination number": {"bar": "missed, with an error in a change of 13% (15% among films), against a bar of 10% and 69% for predicting no change", "least_change_taken_as_resolved": "17%"}}, "failed": {"Tauc gap, between like materials": "an error in a change of 29%, against a bar of 9% and 24% for predicting no change"}}, "atoms_in_the_cell": {"Ge": 36, "Se": 64}, "density_g_per_cm3": 4.212, "youngs_modulus_gpa": 16.836, "mean_coordination": 2.72, "mean_bond_length_angstrom": 2.389, "formation_energy_ev_per_atom": -0.201, "static_dielectric_constant": 8.636, "refractive_index": 2.523, "tauc_gap_ev": 1.372, "bulk_modulus_gpa": 12.291, "shear_modulus_gpa": 6.62, "electronic_dielectric_constant": 6.151, "hse06_gap_between_levels_at_gamma_ev": 1.717, "failures": [], "structure_from_the_learned_potential": {"cubic_cell_side_angstrom": 14.352, "positions_angstrom": {"Ge": [[11.614, 1.606, 14.118], [4.985, 0.506, 2.684], [9.297, 10.991, 11.022], [6.628, 8.565, 5.038], [2.82, 8.241, 13.028], [0.517, 3.336, 5.626], [1.97, 2.081, 8.735], [3.341, 5.74, 0.435], [8.718, 14.265, 7.828], [3.929, 11.41, 11.848], [12.683, 4.88, 8.732], [5.105, 3.938, 8.65], [13.969, 11.699, 4.443], [11.98, 5.606, 2.73], [11.895, 9.846, 12.471], [9.742, 4.369, 1.034], [3.177, 11.416, 3.499], [1.53, 0.591, 3.223], [2.355, 9.02, 9.44], [6.388, 11.432, 2.368], [10.986, 11.833, 6.451], [14.067, 13.45, 13.021], [7.524, 11.094, 7.446], [10.782, 12.868, 13.972], [4.196, 12.667, 5.534], [13.386, 7.556, 10.14], [1.647, 9.026, 5.84], [5.068, 3.968, 12.499], [12.098, 1.92, 7.455], [0.016, 3.049, 1.807], [2.102, 14.199, 10.733], [6.113, 3.767, 1.724], [12.491, 8.58, 5.074], [7.285, 6.095, 6.751], [6.721, 12.887, 13.354], [8.04, 2.651, 6.969]], "Se": [[5.689, 2.798, 6.679], [10.888, 7.029, 4.33], [6.277, 5.993, 8.915], [2.782, 4.331, 12.991], [9.086, 4.639, 6.34], [11.552, 0.077, 1.498], [1.567, 7.274, 0.459], [13.032, 9.925, 3.208], [2.794, 4.22, 8.077], [5.064, 7.383, 13.994], [8.858, 0.863, 5.66], [0.991, 11.289, 6.342], [3.314, 0.799, 4.735], [8.285, 9.712, 9.239], [12.288, 13.247, 5.007], [8.538, 13.125, 11.633], [2.082, 10.434, 13.008], [3.69, 10.989, 9.507], [2.674, 9.084, 3.709], [9.566, 9.461, 12.851], [10.847, 3.528, 2.986], [3.088, 7.993, 7.423], [7.709, 5.498, 1.549], [6.685, 2.203, 3.344], [7.171, 9.21, 2.848], [8.52, 8.085, 6.403], [13.759, 1.68, 3.771], [9.554, 2.752, 13.68], [13.126, 7.82, 12.485], [11.852, 9.735, 7.07], [12.939, 11.315, 14.063], [11.651, 11.045, 10.462], [11.992, 2.91, 9.711], [4.065, 4.846, 2.451], [5.962, 10.596, 12.629], [6.241, 13.131, 4.128], [5.621, 6.408, 5.089], [6.693, 13.134, 8.25], [13.315, 3.267, 14.076], [0.333, 5.629, 9.762], [6.114, 6.173, 12.29], [11.149, 6.24, 0.602], [2.018, 1.826, 1.283], [8.583, 1.853, 9.133], [3.3, 0.127, 8.678], [0.287, 1.324, 7.177], [1.279, 2.078, 10.987], [12.626, 4.292, 6.354], [0.029, 5.227, 2.855], [5.539, 10.174, 6.443], [11.396, 6.871, 9.005], [4.237, 11.329, 1.362], [8.878, 11.494, 5.482], [8.104, 12.105, 0.945], [5.417, 2.617, 10.614], [0.279, 12.74, 10.701], [10.743, 13.178, 8.41], [1.008, 12.596, 2.629], [5.94, 2.461, 14.098], [0.058, 9.558, 9.345], [11.885, 0.173, 12.225], [3.705, 13.713, 12.408], [14.334, 7.346, 5.86], [2.903, 7.225, 10.907]]}}, "structure_relaxed_by_dft": {"cubic_cell_side_angstrom": 14.46, "positions_angstrom": {"Ge": [[11.57, 1.735, 14.252], [5.112, 0.346, 2.575], [9.497, 11.156, 11.017], [6.785, 8.549, 5.066], [2.888, 8.345, 13.106], [0.184, 3.464, 5.645], [1.881, 2.09, 8.759], [3.35, 5.725, 0.373], [8.872, 14.273, 7.767], [4.002, 11.506, 11.873], [12.767, 5.129, 9.042], [5.064, 3.936, 8.679], [14.236, 11.615, 4.319], [11.932, 5.688, 2.633], [12.095, 10.127, 12.583], [9.643, 4.564, 0.865], [3.277, 11.398, 3.547], [1.239, 0.413, 4.002], [2.409, 9.157, 9.485], [6.524, 11.358, 2.324], [11.205, 11.836, 6.337], [14.135, 13.765, 13.257], [7.725, 11.089, 7.405], [10.831, 13.061, 14.094], [4.363, 12.735, 5.51], [13.61, 7.787, 10.37], [1.716, 9.02, 5.89], [5.055, 3.968, 12.493], [12.016, 2.26, 7.685], [14.132, 2.995, 2.246], [2.178, 14.304, 10.839], [6.119, 3.705, 1.589], [12.663, 8.537, 5.083], [7.285, 6.074, 6.805], [6.814, 12.839, 13.399], [8.073, 2.593, 7.042]], "Se": [[5.72, 2.73, 6.771], [10.976, 7.065, 4.338], [6.219, 5.998, 8.948], [2.785, 4.365, 12.998], [9.102, 4.614, 6.492], [11.355, 0.199, 1.526], [1.605, 7.311, 0.393], [13.274, 9.789, 3.189], [2.772, 4.2, 8.063], [5.089, 7.357, 14.045], [8.873, 0.864, 5.633], [1.033, 11.273, 6.326], [3.669, 0.577, 4.663], [8.61, 9.802, 9.22], [12.556, 13.19, 4.897], [8.573, 13.224, 11.643], [2.141, 10.554, 13.05], [3.732, 11.134, 9.525], [2.829, 9.034, 3.806], [9.779, 9.59, 12.824], [10.613, 3.699, 2.847], [3.181, 8.085, 7.506], [7.546, 5.575, 1.363], [6.821, 2.139, 3.155], [7.433, 9.209, 2.905], [8.622, 8.002, 6.5], [13.038, 2.153, 4.194], [9.601, 2.944, 13.598], [13.446, 8.175, 12.704], [12.0, 9.737, 7.044], [13.049, 11.596, 14.252], [11.88, 11.347, 10.572], [12.004, 3.157, 9.989], [4.071, 4.757, 2.361], [6.013, 10.592, 12.591], [6.431, 13.084, 4.027], [5.696, 6.416, 5.081], [6.861, 13.126, 8.207], [13.361, 3.246, 0.004], [0.388, 5.82, 9.953], [6.121, 6.157, 12.297], [11.108, 6.414, 0.51], [1.71, 1.868, 2.072], [8.7, 1.709, 9.162], [3.141, 0.081, 8.648], [0.055, 1.486, 7.317], [1.356, 2.083, 11.074], [12.574, 4.605, 6.692], [14.293, 5.342, 2.861], [5.729, 10.17, 6.443], [11.524, 7.133, 9.426], [4.36, 11.159, 1.396], [9.057, 11.534, 5.429], [8.224, 11.898, 0.812], [5.425, 2.605, 10.614], [0.328, 12.864, 11.015], [10.939, 13.225, 8.283], [1.207, 12.533, 2.633], [5.922, 2.432, 14.055], [0.127, 9.725, 9.392], [11.914, 0.266, 12.371], [3.935, 13.834, 12.396], [0.038, 7.35, 6.0], [3.017, 7.392, 10.955]]}}, "run_times": ["melt and quench on a learned NEP in LAMMPS, and an anneal on PET-MAD-S 1.6, 6 runs (100 atoms): 1,339 to 1,362 s each on 4 vCPUs (AMD EPYC).", "r²SCAN+rVV10 relaxation in VASP, 6 runs (100 atoms): 632 to 1,674 s each on 16 vCPUs (AMD EPYC, Intel Xeon).", "r²SCAN response to a field in VASP, 4 runs (100 atoms): 1,299 to 1,549 s each on 16 vCPUs (AMD EPYC).", "r²SCAN+rVV10 force constants in VASP, 4 runs (100 atoms): 442 to 627 s each on 16 vCPUs (AMD EPYC, Intel Xeon).", "r²SCAN+rVV10 elastic constants in VASP, 6 runs (100 atoms): 721 to 1,380 s each on 16 vCPUs (AMD EPYC, Intel Xeon).", "HSE06 levels in VASP, 4 runs (100 atoms): 138 to 206 s each on 16 vCPUs (AMD EPYC).", "r²SCAN optical spectrum in VASP, 4 runs (100 atoms): 346 to 585 s each on 16 vCPUs (AMD EPYC, Intel Xeon)."]}